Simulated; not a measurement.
{"series": "dissociative adsorption, as the site changes (reaction: Si₂H₆(g) → SiH₃* + SiH₃*; crystal: Si; face: (001)-2×1; cover of the other sites: H)", "what_changes": "the site", "about": "These values are gathered from the members' own records, and the series may have further members that aren't given here. A pair of members is compared in the methods that have both. The methods disagree on it if two put it in opposite orders, each by more than any stated margin, and it's otherwise too close to tell if one is within that margin. Signs are counted likewise. A percentage is null where the mean size is within the margin. Agreement between methods doesn't show that they're right.", "quantities": [{"quantity": "the barrier from the lowest earlier minimum on the surface to the saddle, in eV", "methods_and_checks": [{"for": ["at neighbouring atoms of two dimers in one row (bare Si and bare Si)"], "about": "Plane-wave PAW DFT on slabs in the DFT code, with no zero-point terms. A learned potential proposed the structures, r²SCAN+rVV10 converged them, and any other method is a single point on those. This sort of step missed our check against measurements. Against 3 measured activation energies of hydrides' and HCl's sticking on Si(001) and Ge(001), with zero-point terms added and the lowest of our mechanisms for each, r²SCAN+rVV10 was off by 0.33 eV on average (98% of their mean size), and too low in each. On the same structures the error was 0.26 eV (77%) in HSE06-D3(BJ), 0.21 eV (62%) in rev-vdW-DF2, 0.19 eV (57%) in RPBE. An apparent activation energy of sticking is only a rough measure of the saddle's energy from the gas. RPBE has no dispersion term, so can put a state that dispersion binds, as it does a large adsorbed molecule, far too high. The methods' agreement is therefore also counted without it."}, {"for": ["at the two atoms of one dimer (bare Si and bare Si)"], "about": "Plane-wave PAW DFT on slabs in the DFT code, with no zero-point terms. A learned potential proposed the structures, r²SCAN+rVV10 converged them, and any other method is a single point on those. This sort of step missed our check against measurements. Against 3 measured activation energies of hydrides' and HCl's sticking on Si(001) and Ge(001), with zero-point terms added and the lowest of our mechanisms for each, r²SCAN+rVV10 was off by 0.33 eV on average (98% of their mean size), and too low in each. On the same structures the error was 0.26 eV (77%) in HSE06-D3(BJ), 0.21 eV (62%) in rev-vdW-DF2, 0.19 eV (57%) in RPBE. An apparent activation energy of sticking is only a rough measure of the saddle's energy from the gas. RPBE has no dispersion term, so can put a state that dispersion binds, as it does a large adsorbed molecule, far too high. The methods' agreement is therefore also counted without it. A value “on a cluster” is a hybrid's on the slab, corrected to the named method on a cluster that is cut from it, and so isn't independent of that hybrid's."}], "members": [{"member": "at neighbouring atoms of two dimers in one row (bare Si and bare Si)", "r²SCAN+rVV10": 0.29, "HSE06-D3(BJ)": 0.29, "rev-vdW-DF2": 0.14, "RPBE": 0.3}, {"member": "at the two atoms of one dimer (bare Si and bare Si)", "r²SCAN+rVV10": 0.53, "CCSD(T) on a cluster": 0.74, "HSE06-D3(BJ)": 0.59, "rev-vdW-DF2": 0.53, "RPBE": 0.53, "ωB97M-V on a cluster": 0.77}], "agreement": {"margin": 0.03, "all methods but RPBE and CCSD(T) on a cluster and ωB97M-V on a cluster": {"on_each_member's_sign": {"agree": 2, "disagree": 0}, "on_each_pair's_order": {"agree": 1, "disagree": 0}}, "all methods": {"on_each_member's_sign": {"agree": 2, "disagree": 0}, "on_each_pair's_order": {"agree": 1, "disagree": 0}}, "HSE06-D3(BJ) against r²SCAN+rVV10": {"on_each_member's_sign": {"agree": 2, "disagree": 0}, "on_each_pair's_order": {"agree": 1, "disagree": 0}, "mean_difference": 0.03, "mean_absolute_difference_as_percent_of_the_mean_size": 7.3, "mean_absolute_difference_in_changes_between_members_as_percent_of_their_mean_size": 25.0}, "rev-vdW-DF2 against r²SCAN+rVV10": {"on_each_member's_sign": {"agree": 2, "disagree": 0}, "on_each_pair's_order": {"agree": 1, "disagree": 0}, "mean_difference": -0.075, "mean_absolute_difference_as_percent_of_the_mean_size": 18.3, "mean_absolute_difference_in_changes_between_members_as_percent_of_their_mean_size": 62.5}, "RPBE against r²SCAN+rVV10": {"on_each_member's_sign": {"agree": 2, "disagree": 0}, "on_each_pair's_order": {"agree": 1, "disagree": 0}, "mean_difference": 0.005, "mean_absolute_difference_as_percent_of_the_mean_size": 1.2, "mean_absolute_difference_in_changes_between_members_as_percent_of_their_mean_size": 4.2}}}, {"quantity": "the largest rise on the whole way from the reactants to the products, any desorption included, in eV", "methods_and_checks": [{"for": ["at neighbouring atoms of two dimers in one row (bare Si and bare Si)"], "about": "Plane-wave PAW DFT on slabs in the DFT code, with no zero-point terms. A learned potential proposed the structures, r²SCAN+rVV10 converged them, and any other method is a single point on those. This sort of step missed our check against measurements. Against 3 measured activation energies of hydrides' and HCl's sticking on Si(001) and Ge(001), with zero-point terms added and the lowest of our mechanisms for each, r²SCAN+rVV10 was off by 0.33 eV on average (98% of their mean size), and too low in each. On the same structures the error was 0.26 eV (77%) in HSE06-D3(BJ), 0.21 eV (62%) in rev-vdW-DF2, 0.19 eV (57%) in RPBE. An apparent activation energy of sticking is only a rough measure of the saddle's energy from the gas. RPBE has no dispersion term, so can put a state that dispersion binds, as it does a large adsorbed molecule, far too high. The methods' agreement is therefore also counted without it."}, {"for": ["at the two atoms of one dimer (bare Si and bare Si)"], "about": "Plane-wave PAW DFT on slabs in the DFT code, with no zero-point terms. A learned potential proposed the structures, r²SCAN+rVV10 converged them, and any other method is a single point on those. This sort of step missed our check against measurements. Against 3 measured activation energies of hydrides' and HCl's sticking on Si(001) and Ge(001), with zero-point terms added and the lowest of our mechanisms for each, r²SCAN+rVV10 was off by 0.33 eV on average (98% of their mean size), and too low in each. On the same structures the error was 0.26 eV (77%) in HSE06-D3(BJ), 0.21 eV (62%) in rev-vdW-DF2, 0.19 eV (57%) in RPBE. An apparent activation energy of sticking is only a rough measure of the saddle's energy from the gas. RPBE has no dispersion term, so can put a state that dispersion binds, as it does a large adsorbed molecule, far too high. The methods' agreement is therefore also counted without it. A value “on a cluster” is a hybrid's on the slab, corrected to the named method on a cluster that is cut from it, and so isn't independent of that hybrid's."}], "members": [{"member": "at neighbouring atoms of two dimers in one row (bare Si and bare Si)", "r²SCAN+rVV10": 0.29, "HSE06-D3(BJ)": 0.29, "rev-vdW-DF2": 0.14, "RPBE": 0.54}, {"member": "at the two atoms of one dimer (bare Si and bare Si)", "r²SCAN+rVV10": 0.53, "CCSD(T) on a cluster": 0.74, "HSE06-D3(BJ)": 0.59, "rev-vdW-DF2": 0.53, "RPBE": 0.67, "ωB97M-V on a cluster": 0.77}], "agreement": {"margin": 0.03, "all methods but RPBE and CCSD(T) on a cluster and ωB97M-V on a cluster": {"on_each_member's_sign": {"agree": 2, "disagree": 0}, "on_each_pair's_order": {"agree": 1, "disagree": 0}}, "all methods": {"on_each_member's_sign": {"agree": 2, "disagree": 0}, "on_each_pair's_order": {"agree": 1, "disagree": 0}}, "HSE06-D3(BJ) against r²SCAN+rVV10": {"on_each_member's_sign": {"agree": 2, "disagree": 0}, "on_each_pair's_order": {"agree": 1, "disagree": 0}, "mean_difference": 0.03, "mean_absolute_difference_as_percent_of_the_mean_size": 7.3, "mean_absolute_difference_in_changes_between_members_as_percent_of_their_mean_size": 25.0}, "rev-vdW-DF2 against r²SCAN+rVV10": {"on_each_member's_sign": {"agree": 2, "disagree": 0}, "on_each_pair's_order": {"agree": 1, "disagree": 0}, "mean_difference": -0.075, "mean_absolute_difference_as_percent_of_the_mean_size": 18.3, "mean_absolute_difference_in_changes_between_members_as_percent_of_their_mean_size": 62.5}, "RPBE against r²SCAN+rVV10": {"on_each_member's_sign": {"agree": 2, "disagree": 0}, "on_each_pair's_order": {"agree": 1, "disagree": 0}, "mean_difference": 0.195, "mean_absolute_difference_as_percent_of_the_mean_size": 47.6, "mean_absolute_difference_in_changes_between_members_as_percent_of_their_mean_size": 45.8}}}, {"quantity": "the saddle's energy from the gas, in eV", "methods_and_checks": [{"for": ["at neighbouring atoms of two dimers in one row (bare Si and bare Si)"], "about": "Plane-wave PAW DFT on slabs in the DFT code, with no zero-point terms. A learned potential proposed the structures, r²SCAN+rVV10 converged them, and any other method is a single point on those. This sort of step missed our check against measurements. Against 3 measured activation energies of hydrides' and HCl's sticking on Si(001) and Ge(001), with zero-point terms added and the lowest of our mechanisms for each, r²SCAN+rVV10 was off by 0.33 eV on average (98% of their mean size), and too low in each. On the same structures the error was 0.26 eV (77%) in HSE06-D3(BJ), 0.21 eV (62%) in rev-vdW-DF2, 0.19 eV (57%) in RPBE. An apparent activation energy of sticking is only a rough measure of the saddle's energy from the gas. RPBE has no dispersion term, so can put a state that dispersion binds, as it does a large adsorbed molecule, far too high. The methods' agreement is therefore also counted without it."}, {"for": ["at the two atoms of one dimer (bare Si and bare Si)"], "about": "Plane-wave PAW DFT on slabs in the DFT code, with no zero-point terms. A learned potential proposed the structures, r²SCAN+rVV10 converged them, and any other method is a single point on those. This sort of step missed our check against measurements. Against 3 measured activation energies of hydrides' and HCl's sticking on Si(001) and Ge(001), with zero-point terms added and the lowest of our mechanisms for each, r²SCAN+rVV10 was off by 0.33 eV on average (98% of their mean size), and too low in each. On the same structures the error was 0.26 eV (77%) in HSE06-D3(BJ), 0.21 eV (62%) in rev-vdW-DF2, 0.19 eV (57%) in RPBE. An apparent activation energy of sticking is only a rough measure of the saddle's energy from the gas. RPBE has no dispersion term, so can put a state that dispersion binds, as it does a large adsorbed molecule, far too high. The methods' agreement is therefore also counted without it. A value “on a cluster” is a hybrid's on the slab, corrected to the named method on a cluster that is cut from it, and so isn't independent of that hybrid's."}], "members": [{"member": "at neighbouring atoms of two dimers in one row (bare Si and bare Si)", "r²SCAN+rVV10": -0.09, "HSE06-D3(BJ)": -0.3, "rev-vdW-DF2": -0.29, "RPBE": 0.54}, {"member": "at the two atoms of one dimer (bare Si and bare Si)", "r²SCAN+rVV10": 0.07, "CCSD(T) on a cluster": 0.29, "HSE06-D3(BJ)": -0.05, "rev-vdW-DF2": 0.1, "RPBE": 0.67, "ωB97M-V on a cluster": 0.21}], "agreement": {"margin": 0.03, "all methods but RPBE and CCSD(T) on a cluster and ωB97M-V on a cluster": {"on_each_member's_sign": {"agree": 1, "disagree": 1}, "on_each_pair's_order": {"agree": 1, "disagree": 0}}, "all methods": {"on_each_member's_sign": {"agree": 0, "disagree": 2}, "on_each_pair's_order": {"agree": 1, "disagree": 0}}, "HSE06-D3(BJ) against r²SCAN+rVV10": {"on_each_member's_sign": {"agree": 1, "disagree": 1}, "on_each_pair's_order": {"agree": 1, "disagree": 0}, "mean_difference": -0.165, "mean_absolute_difference_as_percent_of_the_mean_size": 206.2, "mean_absolute_difference_in_changes_between_members_as_percent_of_their_mean_size": 56.2}, "rev-vdW-DF2 against r²SCAN+rVV10": {"on_each_member's_sign": {"agree": 2, "disagree": 0}, "on_each_pair's_order": {"agree": 1, "disagree": 0}, "mean_difference": -0.085, "mean_absolute_difference_as_percent_of_the_mean_size": 143.8, "mean_absolute_difference_in_changes_between_members_as_percent_of_their_mean_size": 143.8}, "RPBE against r²SCAN+rVV10": {"on_each_member's_sign": {"agree": 1, "disagree": 1}, "on_each_pair's_order": {"agree": 1, "disagree": 0}, "mean_difference": 0.615, "mean_absolute_difference_as_percent_of_the_mean_size": 768.8, "mean_absolute_difference_in_changes_between_members_as_percent_of_their_mean_size": 18.7}}}, {"quantity": "the adsorption energy, in eV", "methods_and_checks": [{"for": ["at neighbouring atoms of two dimers in one row (bare Si and bare Si)"], "about": "Plane-wave PAW DFT on slabs in the DFT code, with no zero-point terms. A learned potential proposed the structures, r²SCAN+rVV10 converged them, and any other method is a single point on those. This sort of step missed our check against measurements. Against 3 measured activation energies of hydrides' and HCl's sticking on Si(001) and Ge(001), with zero-point terms added and the lowest of our mechanisms for each, r²SCAN+rVV10 was off by 0.33 eV on average (98% of their mean size), and too low in each. On the same structures the error was 0.26 eV (77%) in HSE06-D3(BJ), 0.21 eV (62%) in rev-vdW-DF2, 0.19 eV (57%) in RPBE. An apparent activation energy of sticking is only a rough measure of the saddle's energy from the gas. RPBE has no dispersion term, so can put a state that dispersion binds, as it does a large adsorbed molecule, far too high. The methods' agreement is therefore also counted without it."}, {"for": ["at the two atoms of one dimer (bare Si and bare Si)"], "about": "Plane-wave PAW DFT on slabs in the DFT code, with no zero-point terms. A learned potential proposed the structures, r²SCAN+rVV10 converged them, and any other method is a single point on those. This sort of step missed our check against measurements. Against 3 measured activation energies of hydrides' and HCl's sticking on Si(001) and Ge(001), with zero-point terms added and the lowest of our mechanisms for each, r²SCAN+rVV10 was off by 0.33 eV on average (98% of their mean size), and too low in each. On the same structures the error was 0.26 eV (77%) in HSE06-D3(BJ), 0.21 eV (62%) in rev-vdW-DF2, 0.19 eV (57%) in RPBE. An apparent activation energy of sticking is only a rough measure of the saddle's energy from the gas. RPBE has no dispersion term, so can put a state that dispersion binds, as it does a large adsorbed molecule, far too high. The methods' agreement is therefore also counted without it. A value “on a cluster” is a hybrid's on the slab, corrected to the named method on a cluster that is cut from it, and so isn't independent of that hybrid's."}], "members": [{"member": "at neighbouring atoms of two dimers in one row (bare Si and bare Si)", "r²SCAN+rVV10": -0.38, "HSE06-D3(BJ)": -0.58, "rev-vdW-DF2": -0.43, "RPBE": 0.24}, {"member": "at the two atoms of one dimer (bare Si and bare Si)", "r²SCAN+rVV10": -0.46, "CCSD(T) on a cluster": -0.45, "HSE06-D3(BJ)": -0.64, "rev-vdW-DF2": -0.43, "RPBE": 0.14, "ωB97M-V on a cluster": -0.57}], "agreement": {"margin": 0.03, "all methods but RPBE and CCSD(T) on a cluster and ωB97M-V on a cluster": {"on_each_member's_sign": {"agree": 2, "disagree": 0}, "on_each_pair's_order": {"agree": 0, "disagree": 0, "too_close_to_tell": 1}}, "all methods": {"on_each_member's_sign": {"agree": 0, "disagree": 2}, "on_each_pair's_order": {"agree": 0, "disagree": 0, "too_close_to_tell": 1}}, "HSE06-D3(BJ) against r²SCAN+rVV10": {"on_each_member's_sign": {"agree": 2, "disagree": 0}, "on_each_pair's_order": {"agree": 1, "disagree": 0}, "mean_difference": -0.19, "mean_absolute_difference_as_percent_of_the_mean_size": 45.2, "mean_absolute_difference_in_changes_between_members_as_percent_of_their_mean_size": 25.0}, "rev-vdW-DF2 against r²SCAN+rVV10": {"on_each_member's_sign": {"agree": 2, "disagree": 0}, "on_each_pair's_order": {"agree": 0, "disagree": 0, "too_close_to_tell": 1}, "mean_difference": -0.01, "mean_absolute_difference_as_percent_of_the_mean_size": 9.5, "mean_absolute_difference_in_changes_between_members_as_percent_of_their_mean_size": 100.0}, "RPBE against r²SCAN+rVV10": {"on_each_member's_sign": {"agree": 0, "disagree": 2}, "on_each_pair's_order": {"agree": 1, "disagree": 0}, "mean_difference": 0.61, "mean_absolute_difference_as_percent_of_the_mean_size": 145.2, "mean_absolute_difference_in_changes_between_members_as_percent_of_their_mean_size": 25.0}}}, {"quantity": "the reaction energy, in eV", "methods_and_checks": [{"for": ["at neighbouring atoms of two dimers in one row (bare Si and bare Si)"], "about": "Plane-wave PAW DFT on slabs in the DFT code, with no zero-point terms. A learned potential proposed the structures, r²SCAN+rVV10 converged them, and any other method is a single point on those. This sort of step missed our check against measurements. Against 3 measured activation energies of hydrides' and HCl's sticking on Si(001) and Ge(001), with zero-point terms added and the lowest of our mechanisms for each, r²SCAN+rVV10 was off by 0.33 eV on average (98% of their mean size), and too low in each. On the same structures the error was 0.26 eV (77%) in HSE06-D3(BJ), 0.21 eV (62%) in rev-vdW-DF2, 0.19 eV (57%) in RPBE. An apparent activation energy of sticking is only a rough measure of the saddle's energy from the gas. RPBE has no dispersion term, so can put a state that dispersion binds, as it does a large adsorbed molecule, far too high. The methods' agreement is therefore also counted without it."}, {"for": ["at the two atoms of one dimer (bare Si and bare Si)"], "about": "Plane-wave PAW DFT on slabs in the DFT code, with no zero-point terms. A learned potential proposed the structures, r²SCAN+rVV10 converged them, and any other method is a single point on those. This sort of step missed our check against measurements. Against 3 measured activation energies of hydrides' and HCl's sticking on Si(001) and Ge(001), with zero-point terms added and the lowest of our mechanisms for each, r²SCAN+rVV10 was off by 0.33 eV on average (98% of their mean size), and too low in each. On the same structures the error was 0.26 eV (77%) in HSE06-D3(BJ), 0.21 eV (62%) in rev-vdW-DF2, 0.19 eV (57%) in RPBE. An apparent activation energy of sticking is only a rough measure of the saddle's energy from the gas. RPBE has no dispersion term, so can put a state that dispersion binds, as it does a large adsorbed molecule, far too high. The methods' agreement is therefore also counted without it. A value “on a cluster” is a hybrid's on the slab, corrected to the named method on a cluster that is cut from it, and so isn't independent of that hybrid's."}], "members": [{"member": "at neighbouring atoms of two dimers in one row (bare Si and bare Si)", "r²SCAN+rVV10": -2.74, "HSE06-D3(BJ)": -2.97, "rev-vdW-DF2": -2.75, "RPBE": -2.09}, {"member": "at the two atoms of one dimer (bare Si and bare Si)", "r²SCAN+rVV10": -2.69, "CCSD(T) on a cluster": -2.76, "HSE06-D3(BJ)": -2.89, "rev-vdW-DF2": -2.51, "RPBE": -1.9, "ωB97M-V on a cluster": -2.79}], "agreement": {"margin": 0.03, "all methods but RPBE and CCSD(T) on a cluster and ωB97M-V on a cluster": {"on_each_member's_sign": {"agree": 2, "disagree": 0}, "on_each_pair's_order": {"agree": 1, "disagree": 0}}, "all methods": {"on_each_member's_sign": {"agree": 2, "disagree": 0}, "on_each_pair's_order": {"agree": 1, "disagree": 0}}, "HSE06-D3(BJ) against r²SCAN+rVV10": {"on_each_member's_sign": {"agree": 2, "disagree": 0}, "on_each_pair's_order": {"agree": 1, "disagree": 0}, "mean_difference": -0.215, "mean_absolute_difference_as_percent_of_the_mean_size": 7.9, "mean_absolute_difference_in_changes_between_members_as_percent_of_their_mean_size": 60.0}, "rev-vdW-DF2 against r²SCAN+rVV10": {"on_each_member's_sign": {"agree": 2, "disagree": 0}, "on_each_pair's_order": {"agree": 1, "disagree": 0}, "mean_difference": 0.085, "mean_absolute_difference_as_percent_of_the_mean_size": 3.5, "mean_absolute_difference_in_changes_between_members_as_percent_of_their_mean_size": 380.0}, "RPBE against r²SCAN+rVV10": {"on_each_member's_sign": {"agree": 2, "disagree": 0}, "on_each_pair's_order": {"agree": 1, "disagree": 0}, "mean_difference": 0.72, "mean_absolute_difference_as_percent_of_the_mean_size": 26.5, "mean_absolute_difference_in_changes_between_members_as_percent_of_their_mean_size": 280.0}}}]}